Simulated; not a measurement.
{"formula": "CaYMg2", "space_group": "P4/mmm", "property": "relaxed structure and formation energy", "method": {"name": "r²SCAN", "program": "dft", "known_error": "On alloys and other crystals with few anions or none in our tests, it missed measured formation enthalpies by 0.05 eV per atom and volumes by 1.5% on average. Its competing phases and elements may have used any of our builds. Put on one zero, their energies agreed within 0.13 meV per atom in nine of ten, but about one magnetic run in fifty ended in another state."}, "notes": ["A learned potential took the relaxation's first steps, and DFT finished it. No distortion of lower symmetry was looked for, except any that an order of spins or orbitals brings, so the crystal may be unstable against one.", "The hull is built from a list of measured and predicted phases of these elements, in the same method. Most of those were relaxed by a learned potential and then loosely by DFT, which in a few left the potential's cell as it was.", "In our tests the cohesive energies of 22 transition metals missed by 0.4 eV per atom on average, and a compound carries its elements' errors in proportion.", "The states at the Fermi level are averaged over about 0.1 eV.", "The formation energy is relative to fcc Ca, hcp Y (ferromagnetic in r²SCAN, unlike the real metal; the moments lower that metal by about 40 meV per Y atom) and hcp Mg."], "caution": "Some of these results are doubtful; see the notes after them.", "structure": {"cell": {"a": 5.523, "c": 3.837}, "sites": [["Ca", "1a", 0, 0, 0], ["Y", "1c", 0.5, 0.5, 0], ["Mg", "2e", 0, 0.5, 0.5]], "relaxed_in": "r²SCAN", "before_relaxation": {"source": "a calculated one from the Alexandria database", "space_group": "P4/mmm", "cell": {"a": 5.507, "c": 3.838}, "sites": [["Ca", "1a", 0, 0, 0], ["Y", "1c", 0.5, 0.5, 0], ["Mg", "2e", 0, 0.5, 0.5]]}}, "values": {"formation_energy_eV_per_atom": -0.094, "energy_above_hull_meV_per_atom": 12, "cohesive_energy_eV_per_atom": 2.5, "band_gap_eV": 0.0, "states_at_fermi_level_per_eV_per_atom": 0.61, "unenhanced_sommerfeld_coefficient_mJ_per_K2_per_mol_of_atoms": 1.44, "density_g_per_cm3": 2.52, "volume_Å3_per_atom": 29.26, "magnetic_order": "none", "dimensions_of_bonding": 3, "is_polar": false, "nearest_neighbours_Å": {"Ca–Mg": 3.36, "Y–Mg": 3.36}, "neighbours": {"Ca": "8 Mg at 3.36 Å, 2 Ca at 3.84 Å and 4 Y at 3.91 Å", "Y": "8 Mg at 3.36 Å, 2 Y at 3.84 Å and 4 Ca at 3.91 Å", "Mg": "4 Ca at 3.36 Å and 4 Y at 3.36 Å"}, "shortest_distances_of_other_pairs_Å": {"Mg–Mg": 3.84}, "lowest_mixture_of_other_formulas": [{"formula": "YMg", "space_group": "Pm-3m", "share_of_atoms": 0.5, "formation_energy_eV_per_atom": -0.112, "structure_is_from": "the Materials Project"}, {"formula": "CaMg2", "space_group": "P6_3/mmc", "share_of_atoms": 0.375, "formation_energy_eV_per_atom": -0.131, "structure_is_from": "the Materials Project"}, {"formula": "Ca", "share_of_atoms": 0.125}], "energy_above_that_mixture_meV_per_atom": 12}, "notes_on_the_results": {"notes": ["Learned potentials relaxed some other structures of this formula and put them higher, and DFT didn't calculate them, so one may still be lower. The nearest is in space group Fm-3m, and is estimated to lie about 20 meV per atom higher.", "The relaxed crystal is itself among the listed phases, one from Alexandria.", "No lower state came from starting with parallel or opposed spins."]}, "run_times": {"relaxation_and_ground_state": ["The learned potential PET-MAD, first guess at the structure, which DFT may not use (4 atoms): 11 s on 4 vCPUs (AMD EPYC).", "r²SCAN single point, 10 runs: from 4 s (4 atoms, 72 k-points, spin-polarised) to 10 s (8 atoms, 160 k-points, spin-polarised, light settings) on 4 vCPUs (AMD EPYC), summing to 60 s.", "r²SCAN relaxation (4 atoms, 300 k-points, 4 steps): 6 s on 4 vCPUs (AMD EPYC).", "r²SCAN relaxation (4 atoms, 1,782 k-points, 4 steps): 12 s on 16 vCPUs (AMD EPYC).", "r²SCAN single point with band energies (4 atoms, 350 k-points, bands at 194 k-points): 5 s on 4 vCPUs (AMD EPYC).", "Together these used 8.7 vCPU-minutes."]}}